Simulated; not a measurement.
{"formula": "Au2Se3", "space_group": "C2/c", "property": "electric field gradients and quadrupole couplings", "method": {"name": "r²SCAN+rVV10", "program": "dft", "known_error": "These runs use's own PAW data, which differ from the ground state's."}, "notes": ["The gradients are for atoms at rest. Vzz is the tensor's principal value of largest size. A coupling is the size of eQVzz/h, for the isotope's tabulated quadrupole moment Q (Stone, IAEA, INDC(NDS)-0833, 2021). A site's number counts its element's sites in the structure's order.", "Spin–orbit coupling is left out, which can move the gradients at and beside Au. In our tests it moved some heavy elements' by next to nothing, and Bi's in Bi₂Se₃ by over half."], "caution": "The crystal's structure or ground state is in some doubt; see the notes after the results.", "structure": {"cell": {"a": 14.227, "b": 5.846, "c": 7.311, "beta": 126.14}, "sites": [["Au", "8f", 0.1619, -0.0084, 0.3119], ["Se", "4e", 0, 0.2272, 0.25], ["Se", "8f", 0.1514, 0.2904, 0.052]], "relaxed_in": "r²SCAN+rVV10", "starting_structure": "a calculated one from the Alexandria database"}, "values": {"sites": {"Au": {"Vzz_1e21_V_per_m2": 22.7, "asymmetry": 0.37, "Vzz_axis": "at 90° to its shortest bond (to Se)", "isotope": "197Au", "quadrupole_coupling_size_MHz": 300, "highest_NQR_line_MHz": 153}, "Se1": {"Vzz_1e21_V_per_m2": -37.7, "asymmetry": 0.6}, "Se2": {"Vzz_1e21_V_per_m2": -17.0, "asymmetry": 0.43}}}, "ground_state": {"method": "r²SCAN+rVV10", "program": "dft", "energy_above_hull_meV_per_atom": 91, "magnetic_order": "none"}, "notes_on_the_results": {"notes": ["By Löwdin's projections in the DFT code, Au's d orbitals hold 9.47 electrons, and dxy + dx²−y² − (dxz + dyz)/2 − dz² is −0.36, with z along the axis of Vzz. These counts move charge from anions to cations, so they compare only between sites with like neighbours, and to about 0.03 electron. A positive imbalance makes Vzz more positive, but uneven p orbitals, which aren't counted, often outweigh it.", "The gradient at Au is less sure than the known error says. Those of linear gold(I) were 11 to 38% too small, and those of square-planar gold(III) up to 1.9 mm/s off, most of all where the measured one is near zero.", "The remaining notes are on the crystal's structure and ground state.", "The crystal's relaxation moved far from the starting structure.", "In r²SCAN+rVV10, a gap as narrow as this crystal's is often half the real one, or less."]}, "run_times": {"this_property": ["r²SCAN+rVV10 single point with electric field gradients (10 atoms, 180 k-points): 38 s on 4 vCPUs (Intel Xeon).", "r²SCAN+rVV10 single point (10 atoms, 180 k-points): 18 s on 16 vCPUs (AMD EPYC).", "Together these used 7.3 vCPU-minutes."]}}